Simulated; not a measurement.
{"formula": "Y4ZnGa3", "space_group": "Pmm2", "property": "electric field gradients and quadrupole couplings", "method": {"name": "r²SCAN", "program": "dft", "known_error": "In our tests on 74 crystals, none a known magnet or with a U, 83 quadrupole couplings lay typically 10% from the measured ones, but small ones can be far off, and in four salts with nearly degenerate d orbitals Fe's Mössbauer splittings were mostly 1.6 to 3 times too large."}, "notes": ["The gradients are for atoms at rest. Vzz is the tensor's principal value of largest size. A coupling is the size of eQVzz/h, for the isotope's tabulated quadrupole moment Q (Stone, IAEA, INDC(NDS)-0833, 2021). A site's number counts its element's sites in the structure's order.", "The gradients are those of the magnetic state, whose order, uneven filling of the orbitals or slight distortion can give a site a gradient or an asymmetry that the structure's symmetry forbids. Where it makes a site's atoms differ, the largest is given. An NQR line leaves out the hyperfine field of that order, which would split it."], "caution": "Some of these results are doubtful; see the notes after them.", "values": {"sites": {"Y1": {"Vzz_1e21_V_per_m2": 2.02, "asymmetry": 0.25}, "Y2": {"Vzz_1e21_V_per_m2": -1.26, "asymmetry": 0.21}, "Y3": {"Vzz_1e21_V_per_m2": 1.95, "asymmetry": 0.65}, "Y4": {"Vzz_1e21_V_per_m2": 2.15, "asymmetry": 0.14}, "Zn": {"Vzz_1e21_V_per_m2": -2.6, "asymmetry": 0.72, "isotope": "67Zn", "quadrupole_coupling_size_MHz": 7.67, "highest_NQR_line_MHz": 2.13}, "Ga1": {"Vzz_1e21_V_per_m2": -2.74, "asymmetry": 0.97, "Vzz_axis": "along b", "isotope": "69Ga", "quadrupole_coupling_size_MHz": 11.3, "highest_NQR_line_MHz": 6.5}, "Ga2": {"Vzz_1e21_V_per_m2": 1.92, "asymmetry": 0.47, "Vzz_axis": "along a", "isotope": "69Ga", "quadrupole_coupling_size_MHz": 7.95, "highest_NQR_line_MHz": 4.12}, "Ga3": {"Vzz_1e21_V_per_m2": 2.59, "asymmetry": 0.88, "Vzz_axis": "along a", "isotope": "69Ga", "quadrupole_coupling_size_MHz": 10.7, "highest_NQR_line_MHz": 6.0}}}, "structure": {"cell": {"a": 4.12, "b": 4.222, "c": 10.986}, "sites": [["Y", "1a", 0, 0, 0], ["Y", "1b", 0, 0.5, 0.499], ["Y", "1c", 0.5, 0, 0.2809], ["Y", "1d", 0.5, 0.5, 0.7822], ["Zn", "1a", 0, 0, 0.7117], ["Ga", "1b", 0, 0.5, 0.2131], ["Ga", "1c", 0.5, 0, 0.5639], ["Ga", "1d", 0.5, 0.5, 0.0684]], "relaxed_in": "r²SCAN", "starting_structure": "a calculated one from the Alexandria database"}, "ground_state": {"method": "r²SCAN", "program": "dft", "energy_above_hull_meV_per_atom": 22, "magnetic_order": "ferromagnetic"}, "notes_on_the_results": {"notes": ["By Löwdin's projections, Ga1's p orbital along the axis of Vzz holds 0.95 electrons, and the two across it 0.83 each on average; Ga2's p orbital along the axis of Vzz holds 0.96 electrons, and the two across it 1.01 each on average; Ga3's p orbital along the axis of Vzz holds 0.76 electrons, and the two across it 0.92 each on average. These counts move charge from anions to cations, so they compare only between sites with like neighbours, and to about 0.03 electron. In our tests an imbalance of under 0.2 electron followed the gradient poorly.", "At Y1, Y2, Y3, Y4 and Zn, a coarser mesh of k-points may change the gradient by up to a quarter, or by 0.04 × 10²¹ V/m² where it is small.", "Where the asymmetry is near 1, Vzz's sign and axis say little.", "The remaining notes are on the crystal's structure and ground state.", "Another structure of this formula, one from the Materials Project in space group Imm2, lies 8 meV per atom below the crystal.", "DFT often gives a metal weak moments that the real one lacks, so this one's may not be real."]}, "run_times": {"this_property": ["r²SCAN single point with electric field gradients, 2 runs (8 atoms, spin-polarised): 2.0 min (968 k-points) and 2.7 min (2,100 k-points) on 16 vCPUs.", "r²SCAN single point (8 atoms, 432 k-points, spin-polarised): 80 s on 16 vCPUs (Intel Xeon).", "Together these used 96 vCPU-minutes."]}}